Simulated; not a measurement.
{"formula": "MoIr", "space_group": "P4/mmm", "property": "Mössbauer parameters", "of": {"nucleus": "193Ir"}, "method": {"name": "r²SCAN", "program": "dft", "known_error": "These runs use's own PAW data, which differ from the ground state's."}, "notes": ["Spin–orbit coupling is left out, which can move the gradients at and beside Ir. In our tests it moved some heavy elements' by next to nothing, and Bi's in Bi₂Se₃ by over half."], "caution": "Some of these results are doubtful; see the notes after them.", "structure": {"cell": {"a": 2.751, "c": 3.897}, "sites": [["Mo", "1a", 0, 0, 0], ["Ir", "1d", 0.5, 0.5, 0.5]], "relaxed_in": "r²SCAN", "starting_structure": "a calculated one from the Alexandria database"}, "values": {"sites": {"Ir": {"isomer_shift_mm_per_s": 1.02, "quadrupole_splitting_mm_per_s": 0.03}}}, "ground_state": {"method": "r²SCAN", "program": "dft", "energy_above_hull_meV_per_atom": 22, "magnetic_order": "none"}, "notes_on_the_results": {"notes": ["The parameters are for atoms at rest. Velocities are for the γ ray of 73 keV. The splitting has the sign of eQVzz, for the ground level's tabulated quadrupole moment Q of +751 mb (Stone, IAEA, INDC(NDS)-0833, 2021).", "At Ir, a coarser mesh of k-points changes the quadrupole splitting by 0.02 mm/s.", "So its gradient, in 10²¹ V/m², isn't given as a value: Vzz = +0.23 along c and η = 0.", "By Löwdin's projections in the DFT code, Ir's d orbitals hold 7.86 electrons, and dxy + dx²−y² − (dxz + dyz)/2 − dz² is +0.01, with z along the axis of Vzz. These counts move charge from anions to cations, so they compare only between sites with like neighbours, and to about 0.03 electron. A positive imbalance makes Vzz more positive, but uneven p orbitals, which aren't counted, often outweigh it.", "The isomer shift is against Ir metal, from the density at the nucleus by a straight line that is fitted to the measured shifts of 7 sites. So few sites make the known error itself unsure, and five of them are complex ions, which we calculated in salts of our own choice.", "The remaining notes are on the crystal's structure and ground state.", "The crystal lies 22 meV per atom above another structure of this formula, a measured one (COD 1523679) in space group Pmma."]}, "run_times": {"this_property": ["r²SCAN single point with electric field gradients (2 atoms, 32,000 k-points): 49 s on 4 vCPUs (Intel Xeon).", "r²SCAN single point with electric field gradients on a coarser k-mesh as a check (2 atoms, 13,230 k-points): 35 s on 4 vCPUs (Intel Xeon).", "r²SCAN single point (2 atoms, 6,936 k-points): 5 s on 4 vCPUs (AMD EPYC).", "Together these used 5.9 vCPU-minutes."]}}